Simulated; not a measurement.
{"formula": "Sc4Ti3O12", "space_group": "P1", "property": "surface energy and band edges", "of": {"face": "(1 1 1)", "terminations": ["2 O, with O at 0.20 Å and 3 O at 0.61 Å beneath it as cut", "O, with 2 O at 0.19 Å and O at 0.45 Å beneath it as cut"]}, "method": {"name": "r²SCAN on a slab", "program": "dft"}, "notes": ["The cut breaks 11.1 Sc–O (2.05 to 2.24 Å) and 5.6 Ti–O (2.02 to 2.09 Å) bonds per nm², for the two new faces together.", "The slab's two sides differ, so its energy and stress are their means, and any pair of numbers is in the order of the terminations.", "The slab is bare and stoichiometric. A learned potential (PET-OMat) chose its cut.", "The remaining notes are on the crystal's structure and ground state.", "In a wide-gap oxide of Ti, V, Nb, Ta, Mo or W, the gap in r²SCAN is typically 0 to 15% below the measured edge of absorption, by our tests."], "caution": "Some of these results are doubtful; see the notes after them.", "structure": {"cell": {"a": 5.9, "b": 5.964, "c": 6.047, "alpha": 99.46, "beta": 99.46, "gamma": 99.23}, "sites": [["Sc", "1a", 0, 0, 0], ["Sc", "1a", 0.0885, 0.5581, 0.2518], ["Sc", "1a", 0.5379, 0.2988, 0.193], ["Sc", "1a", 0.6964, 0.826, 0.4801], ["Ti", "1a", 0.237, 0.0824, 0.5354], ["Ti", "1a", 0.3799, 0.6953, 0.8724], ["Ti", "1a", 0.7577, 0.3969, 0.7302], ["O", "1a", 0.0671, 0.5955, 0.8984], ["O", "1a", 0.2057, 0.261, 0.2992], ["O", "1a", 0.3012, 0.7737, 0.5581], ["O", "1a", 0.3524, 0.9964, 0.9846], ["O", "1a", 0.4299, 0.3697, 0.7609], ["O", "1a", 0.4641, 0.6295, 0.1807], ["O", "1a", 0.5731, 0.126, 0.4758], ["O", "1a", 0.7016, 0.7491, 0.8108], ["O", "1a", 0.8083, 0.2817, 0.022], ["O", "1a", 0.8169, 0.5037, 0.4577], ["O", "1a", 0.9669, 0.8691, 0.286], ["O", "1a", 0.987, 0.1101, 0.6848]], "relaxed_in": "r²SCAN", "starting_structure": "a calculated one from the Alexandria database", "slab": {"atoms": 114, "thickness_A": 17.0, "surface_cell": {"a": 9.04, "b": 9.12, "gamma": 60.6}}}, "values": {"mean_surface_energy_J_per_m2": null, "ionisation_energy_eV": null, "electron_affinity_eV": null}, "ground_state": {"method": "r²SCAN", "program": "dft", "energy_above_hull_meV_per_atom": 16, "magnetic_order": "none"}, "notes_on_the_results": {"notes": ["As cut, the slab has an electric field inside, from a polar cut or from charge that passes between its sides, and it wasn't relaxed. Another termination of this face needn't have one. Such a field tilts a slab's levels, and makes its energy depend on its thickness. So its figures are unreliable, and none is given as a value."], "on_the_method": {"known_error": "None applies, since it gives no value."}}, "run_times": {"this_property": ["The learned potential PET-OMat, first guess at the structure, which DFT may not use (19 atoms): 13 s on 4 vCPUs (AMD EPYC).", "The learned potential PET-OMat, screening and relaxations of candidate slabs, 5 runs (at most 128 atoms): from 81 s (1 face) to 13 min (21 faces) on 16 vCPUs, summing to 21 min.", "r²SCAN single point, 16 runs: from 9 s (19 atoms, 90 k-points) to 8.6 min (171 atoms, 28 k-points, cell with vacuum) on 16 vCPUs (AMD EPYC), summing to 40 min.", "r²SCAN single point, 3 runs (19 atoms): from 17 s (56 k-points) to 25 s (84 k-points) on 4 vCPUs (AMD EPYC), summing to 64 s.", "r²SCAN relaxation in a fixed cell, 2 runs (4 k-points, cell with vacuum): 76 s (114 atoms, 8 steps) and 2.4 min (171 atoms, 7 steps) on 16 vCPUs (AMD EPYC).", "r²SCAN single point with band energies (171 atoms, 6 k-points, bands at 17 k-points, cell with vacuum): 4.5 min on 16 vCPUs (AMD EPYC).", "r²SCAN single point with band energies, 2 runs (19 atoms, bands at 1 k-point): 17 s (36 k-points) and 17 s (48 k-points) on 4 vCPUs (AMD EPYC).", "HSE06 single point with band energies (19 atoms, 36 k-points, bands at 6 k-points): 24 s on 16 vCPUs (AMD EPYC).", "HSE06 single point (114 atoms, 2 k-points, cell with vacuum): 1.9 min on 16 vCPUs (AMD EPYC).", "Together these used 19 vCPU-hours.", "These runs were for 5 cuts of its faces together."]}}